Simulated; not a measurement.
{"material": "amorphous Al₉₄Mg₆ oxynitride with 50% N", "nominal_atomic_percent": {"Al": 43.2, "Mg": 2.76, "N": 27.02, "O": 27.02}, "how_its_cells_were_made": "The learned potential PET-MAD-S 1.6 cooled 6 melts of about 99 atoms (starting temperature 3300 to 3900 K) at 73 to 250 K/ps, with its pressure corrected to DFT's, to 45% of their starting temperature, and then to 300 K in a few ps. VASP, in r²SCAN+rVV10 without spin, then relaxed each glass's atoms and volume at 0 K. Springs kept the hot anions from pairing. So fast a quench leaves more disorder than a real glass has, and the composition may really crystallise or unmix.", "cell": "Number 1 of 6. One cell's values scatter about the glass's.", "atoms_in_the_cell": {"Al": 43, "Mg": 3, "N": 27, "O": 27}, "structure": {"method": "A learned potential's quench, last relaxed in r²SCAN+rVV10 by our DFT code.", "cubic_cell_side_angstrom": 10.406, "positions_angstrom": {"Al": [[7.43, 3.15, 1.1], [2.34, 4.95, 4.39], [8.39, 1.34, 9.25], [6.5, 2.11, 7.07], [0.29, 4.76, 2.17], [4.62, 3.43, 1.62], [10.09, 3.92, 9.73], [6.16, 1.05, 2.66], [4.26, 4.56, 6.79], [8.09, 7.26, 4.52], [0.24, 8.91, 7.82], [3.07, 0.12, 8.91], [9.44, 1.61, 1.56], [8.66, 6.08, 1.36], [0.62, 7.26, 2.57], [7.11, 5.12, 6.08], [4.39, 8.7, 6.85], [3.11, 5.53, 1.44], [4.93, 6.55, 5.08], [0.84, 6.81, 10.16], [3.73, 6.37, 9.11], [9.19, 3.44, 7.1], [1.71, 2.5, 1.06], [2.9, 3.37, 9.38], [5.2, 3.43, 4.66], [0.75, 1.51, 8.37], [2.25, 0.11, 6.08], [6.97, 9.88, 5.07], [1.94, 10.04, 2.71], [3.13, 1.85, 3.54], [9.19, 6.27, 7.85], [5.35, 1.0, 10.02], [9.0, 0.58, 6.46], [0.18, 9.79, 0.25], [6.4, 5.35, 3.04], [1.92, 7.77, 5.23], [0.71, 2.26, 5.24], [10.24, 9.39, 4.72], [7.13, 9.59, 8.0], [8.0, 2.59, 4.38], [1.35, 5.65, 7.49], [4.13, 9.35, 3.87], [6.8, 7.0, 9.82]], "Mg": [[9.98, 5.42, 4.99], [4.03, 8.3, 0.56], [7.43, 9.31, 0.68]], "N": [[6.89, 4.09, 4.46], [9.52, 6.16, 3.07], [3.05, 3.77, 0.81], [1.06, 9.12, 6.2], [10.23, 4.61, 7.95], [1.43, 5.97, 5.65], [3.06, 4.81, 8.17], [10.21, 5.38, 0.49], [9.46, 1.79, 7.78], [3.83, 8.04, 5.17], [8.9, 9.53, 7.57], [0.42, 7.14, 8.38], [7.88, 1.95, 2.62], [7.42, 1.25, 5.64], [2.63, 6.74, 0.15], [1.17, 10.2, 9.08], [6.39, 6.83, 4.04], [4.04, 4.87, 4.94], [8.48, 9.02, 4.52], [1.8, 5.67, 2.76], [8.8, 2.71, 0.03], [1.16, 2.7, 9.69], [4.85, 2.38, 3.19], [8.54, 6.25, 6.07], [6.66, 1.01, 8.6], [1.09, 8.59, 3.64], [2.83, 0.29, 4.36]], "O": [[5.58, 5.8, 6.7], [7.44, 4.81, 1.67], [8.94, 0.09, 0.11], [5.01, 2.92, 6.43], [3.55, 10.23, 7.22], [0.36, 0.3, 1.77], [4.26, 9.91, 9.95], [1.57, 1.68, 6.72], [6.13, 0.27, 1.11], [7.64, 7.42, 0.98], [4.8, 5.12, 2.2], [7.46, 3.67, 7.15], [5.8, 2.74, 0.52], [3.78, 1.81, 9.2], [6.7, 8.67, 9.37], [1.98, 3.08, 4.31], [3.44, 9.06, 2.27], [3.7, 7.62, 7.95], [9.65, 3.34, 5.27], [5.17, 6.53, 10.1], [7.93, 6.04, 8.99], [0.27, 2.98, 2.08], [6.1, 9.2, 6.56], [0.3, 8.12, 0.9], [5.74, 10.11, 3.81], [2.58, 1.28, 1.96], [10.15, 0.8, 4.98]]}}, "density": {"method": "The volume that VASP's r²SCAN+rVV10 gave after the learned potential's quench.", "known_error": "It was 4% from the measured density (root mean square) in 45 oxide glasses and dense films.", "g_per_cm3": 3.01}, "thermal_conductivity": {"method": "Calculated by the harmonic theory of Allen and Feldman, in r²SCAN+rVV10 without spin, by our plane-wave PAW DFT code. That relaxed the cell's atoms again at its volume, to 0.003 eV/Å, and found its force constants by perturbation theory, at 500 eV and Γ. They were interpolated to 4×4×4 wavevectors, with the long-ranged forces of the Born charges. A mode's diffusivity sums its couplings to the others by the heat flux, and we gave that sum's delta function a Gaussian's standard deviation of 1.6 meV, which is four spacings of the lower half of the modes. The modes have Bose–Einstein statistics, and the structure is frozen at every temperature. Anharmonicity, the long free paths of sound waves, any electrons' heat and a film's interfaces are left out.", "known_error": "It usually reads low, and it failed its check on films. For about 55 bulk oxide glasses at room temperature, it gave a median 0.8 of the measured value, and 0.65 to 1.1 for eight in ten. About a quarter of those were measured as diffusivities, which we multiplied by our own heat capacities. For 19 oxide and nitride films the median was 0.8 too, but that range was 0.5 to 1.6, and it predicted the changes between one laboratory's films no better than assuming none. In–Zn and In–Ga–Zn oxides read 0.45 to 0.75, and no oxide of Hf or Zr could be checked. Other temperatures are nearly unchecked, and the cold values can be much lower still, as Si₃N₄'s was at 100 K.", "cautions": ["Some of these results are doubtful; see the notes after them."], "at_300_k_w_per_m_k": 1.46, "along_x_y_and_z_at_300_k_w_per_m_k": [1.53, 1.43, 1.42], "by_temperature_w_per_m_k": {"100 K": 0.554, "150 K": 0.888, "200 K": 1.14, "250 K": 1.33, "300 K": 1.46, "400 K": 1.64, "500 K": 1.73, "600 K": 1.79}, "notes_on_the_results": {"cautions": ["In this cell, halving or doubling the Gaussian changes the value at 100 K by 18%."]}}, "dielectric_response": {"method": "Perturbation theory in r²SCAN+rVV10 by our DFT code, on a shifted 2×2×2 mesh, with the ions' part from the harmonic modes at Γ. One soft mode can dominate that part in a cell.", "known_error": "These weren't themselves checked against measurements. In 356 oxide cells both constants were a median 2% above those of a method in VASP, whose static constant erred by about 25% against measured oxides. That one was 1.6 to 1.8 times too high for five of nine films with much La or Zr, and only 0.4 to 0.6 of the four highest measured constants, those of Nb₂O₅, SrTa₂O₆, LaLuO₃ and a bismuth borate.", "electronic_dielectric_constant": 3.51, "static_dielectric_constant": 8.48, "mean_born_charges_e": {"Al": 2.59, "Mg": 2.02, "N": -2.35, "O": -2.01}}, "notes_on_the_results": {"remarks": ["1 of the 6 melts showed Bragg peaks at first, and ended amorphous only when cooled again, faster."]}, "run_times": ["r²SCAN+rVV10 relaxation, perturbation theory with a field and Allen–Feldman sums in our DFT code (100 atoms): 356 s on 16 vCPUs (AMD EPYC)."]}